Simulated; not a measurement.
{"formula": "IrP3", "space_group": "Im-3", "property": "surface energy and band edges", "of": {"face": "(1 1 0)", "terminations": ["half a plane of P, with 2 P at 0.43 Å beneath it as cut", "half a plane of P, with 2 P at 0.79 Å beneath it as cut"]}, "method": {"name": "r²SCAN on a slab, with HSE06 for the band edges that are marked so", "program": "dft", "known_error": "In our tests on ten faces, ionisation energies were on average 0.4 eV off in HSE06 and 0.8 in r²SCAN, and up to 1.1 and 1.7 too low (MgO), and seven faces' affinities 0.3 and 0.4 eV off on average, and up to 0.9 and 1.2; the surface energy is untested."}, "notes": ["The band edges given are the crystal's own.", "Broken P–P bonds may be left dangling, and a face that rebonds can have a far lower energy and other band edges.", "The surface stress is rough: in our test on one face of a metal, it went from 0.8 to 1.9 N/m with the mesh and the thickness.", "The cut leaves half of one plane on each side, and a face that ends in a whole plane can have very different values.", "The slab's two sides differ, so its energy and stress are their means, and any pair of numbers is in the order of the terminations.", "The slab is bare and stoichiometric. A learned potential (PET-OMat) chose its cut and starting positions, from which r²SCAN relaxed it, with its middle held. A reconstruction may have been missed.", "The values leave out spin–orbit coupling."], "caution": "Some of these results are doubtful; see the notes after them.", "values": {"mean_surface_energy_J_per_m2": 1.82, "ionisation_energy_eV": [4.36, 4.41], "electron_affinity_eV": [4.06, 4.11], "ionisation_energy_hse06_eV": [4.55, 4.62], "electron_affinity_hse06_eV": [3.83, 3.9], "work_function_eV": [5.04, 5.09], "mean_tensile_surface_stress_averaged_over_directions_N_per_m": 0.5, "outer_atoms_move_out_from_slab_middle_A": [{"P": -0.23}, {"P": -0.13}]}, "structure": {"cell": {"a": 8.043}, "sites": [["Ir", "8c", 0.25, 0.25, 0.25], ["P", "24g", 0, 0.1392, 0.3542]], "relaxed_in": "r²SCAN", "starting_structure": "a calculated one from the Materials Project", "slab": {"atoms": 96, "thickness_A": 17.1, "surface_cell": {"a": 6.97, "b": 13.34, "gamma": 100.0}}}, "ground_state": {"method": "r²SCAN", "program": "dft", "energy_above_hull_meV_per_atom": 0, "magnetic_order": "none"}, "notes_on_the_results": {"notes": ["Relaxing forms new P–P bonds of 2.39 Å in place of severed ones.", "The slab has no gap, because its faces have states of their own or charge passes between them. Moments or a larger reconstruction could open a gap and lower the energy.", "In the slab's middle the Fermi level lies 0.7 eV under the crystal's gap. In a thick crystal, charge would pass between the face and the inside and bend the bands, so the ionisation energy and the affinity may be too low by about as much.", "The band edges in HSE06 rest on its gap for the crystal, of 0.72 eV. In our tests on eight semiconductors of Ru or Ir, HSE06's gaps were 0.3 eV wider than measured on average, and r²SCAN's were the nearer in six.", "HSE06 was run on a mesh that is coarse for a slab with no gap, so its band edges are less sure.", "The cut breaks 10.9 Ir–P (2.35 Å) and 2.2 P–P (2.24 to 2.35 Å) bonds per nm², for the two new faces together.", "Another cut of this face gives 1.8 J/m², as the mean of its two sides.", "The remaining notes are on the crystal's structure and ground state.", "In r²SCAN, a gap as narrow as this crystal's is often half the real one, or less."]}, "run_times": {"this_property": ["The learned potential PET-OMat, first guess at the structure, which DFT may not use (16 atoms): 7 s on 4 vCPUs (Intel Xeon).", "The learned potential PET-OMat, screening and relaxations of candidate slabs, 3 runs (at most 128 atoms): from 1.8 min (1 face) to 6.2 min (8 faces) on 16 vCPUs (AMD EPYC), summing to 11 min.", "r²SCAN single point, 27 runs: from 11 s (48 atoms, 9 k-points, cell with vacuum) to 6.6 min (96 atoms, 40 k-points, cell with vacuum) on 16 vCPUs, summing to 53 min.", "r²SCAN single point, 4 runs: from 27 s (16 atoms, 150 k-points) to 39 s (16 atoms, 224 k-points) on 4 vCPUs (AMD EPYC), summing to 2.1 min.", "r²SCAN relaxation in a fixed cell, 15 runs (cell with vacuum): from 24 s (32 atoms, 16 k-points, 6 steps) to 3.8 min (96 atoms, 15 k-points, 6 steps) on 16 vCPUs (AMD EPYC), summing to 26 min.", "HSE06 single point with band energies (16 atoms, 4×4×4 k-mesh, bands at 2 k-points): 39 s on 16 vCPUs (AMD EPYC).", "r²SCAN single point with band energies, 2 runs (16 atoms, bands at 1 k-point): 6 s (4×4×4 k-mesh) and 8 s (5×5×5 k-mesh) on 4 vCPUs (AMD EPYC).", "r²SCAN single point with band energies (96 atoms, 49 k-points, bands at 15 k-points, cell with vacuum): 6.8 min on 16 vCPUs (AMD EPYC).", "HSE06 single point, 3 runs (cell with vacuum): from 9.0 min (32 atoms, 9 k-points) to 56 min (64 atoms, 6 k-points) on 16 vCPUs (AMD EPYC), summing to 75 min.", "HSE06 single point, 2 runs (64 atoms, 9 k-points, cell with vacuum): 50 to 51 min each on 32 vCPUs (AMD EPYC).", "Together these used 100 vCPU-hours.", "These runs were for 6 cuts of its faces together."]}}